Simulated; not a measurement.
{"film": "amorphous In–Zn oxide (In:Zn = 1:3)", "defect": "one added H", "method": "Plane-wave PAW DFT in VASP 6.6.1, with the potentials In_d, Ga_d_GW, Zn, O and H, at 450 eV, in a periodic amorphous cell of about 72 metal atoms, made self-consistent at the one k-point (¼, ¼, ¼). Each run begins with a rough one in PBEsol, which in a charged cell gives a BRMIX warning, as it starts from neutral atoms. Every run is a single point at a structure that r²SCAN relaxed in our DFT code, in a cell that a learned potential had quenched. A defect's structure is a minimum from a search about one site. It needn't be the lowest there, nor its charge the stable one. The cell has one defect for about 100 O, and a uniform background cancels any charge. Its O are matched to the perfect film's by the least movement, which also names any vacant site, and a distance from the defect is from the nearest of that site and its H. r²SCAN and LAK are meta-GGAs, and HSE06 is a screened hybrid. A quadrupole coupling, as NMR sees it, is C_Q = eQV_zz/h, where V_zz is the largest principal value in size of the electric field gradient at the nucleus, with the atoms at rest and no spin. η is that tensor's asymmetry, from 0 to 1, and near 1 the sign of C_Q means little. Q is 2.85783 for ²H, −25.58 for ¹⁷O, 772 for ¹¹⁵In, 107 for ⁷¹Ga and 122 for ⁶⁷Zn, in mb (Pyykkö, Mol. Phys. 116, 1328, 2018), the last good to 8%. The cores are frozen, so their polarisation is left out. The atoms described are any H, any hydroxyl's O, the nearest metal to any H on metal and, where electrons are trapped, the nearby metal or pair of metals whose spheres gain most s electrons in r²SCAN. Beside an H, those must also match the metals that hold the electrons in our DFT code. If that leaves no O or no metal, the most changed one is added, which is that within 4 Å whose 1s level the defect moves most, up or down. In, Ga and Zn count as bonded to O within 2.65, 2.35 and 2.5 Å, and to H within 2.45, 2.2 and 2.25, and H to O within 1.3.", "film's_making": "The film is modelled by 7 cubic, periodic and stoichiometric cells of 153 atoms, with no surface and no hydrogen of their own. A learned potential cooled each from a melt, at 30 K/ps from 1,900 to 700 K, at no pressure. Most compositions were cooled more slowly, but those like this one then tend to crystallise. 3 more of this film's cells were dropped for beginning to crystallise. r²SCAN relaxed the cells to zero pressure, though a cube keeps a shear stress of about 1 GPa, and aged them: it put a vacancy (neutral, and +2) or a proton at each O, or a hydride beside each metal atom, relaxed, undid that and relaxed again, and kept any form that was over 0.04 eV lower with no O–O or metal–metal bond. A wider search can still find lower ones. A sputtered or ALD film isn't made so, and its structure may differ.", "known_errors": "Against PySCF's r²SCAN with all electrons in 11 small molecules, the gradients at In, Ga and Zn were on average 10 to 12% too small with the usual potentials, and 2 to 4% with semicore ones, which free the next s and p shells. With either they were about 4% too small at O, and 3% too large at H. In four cells of amorphous InGaZnO₄, semicore potentials raised In's by 10%, Ga's by 9% and Zn's by 4%. No value here is corrected for that. In five defects' cells with the usual potentials, a cutoff of 600 eV or four k-points moved an element's in r²SCAN by under 1% on average. No larger cell was tried, and no second code has repeated a film.", "lab_check": "Against seven measured couplings of Zn, Ga and O in crystalline oxides and hydroxides, r²SCAN's median miss was 20%, which misses our bar of 15%, LAK's 20% and HSE06's 18%. r²SCAN's were 20 to 26% too small at three Ga, 43% at the one Zn, and up to 17% too large at three O. With semicore potentials, which we tried afterwards, its median miss was 18%. We found none at In or H, or in a film.", "series": "Quadrupole couplings: added H atoms in amorphous In–Zn oxide (In:Zn = 1:3)", "cell": {"name": "cell 6, site 146", "atoms_with_no_defect": "In18 Zn54 O81", "side_Å": 12.46, "film's_density_g/cm³": 6.03}, "charge": "−1", "hydrogen_is": "H on metal", "atoms_within_4_Å_of_the_defect_or_described_below,_by_their_numbers_in_this_cell,_xyz_in_Å": "H 153: 0.00 0.00 0.00; Zn 23: 0.50 1.23 0.95; Zn 67: -1.67 -0.06 -0.12; O 127: -1.36 -0.57 -1.99; O 146: 0.17 0.08 2.58; Zn 27: 0.46 -0.55 -2.57; O 150: -0.60 -2.65 0.22; O 138: 1.40 1.20 -2.14; In 7: 0.19 -2.09 2.05; O 118: -2.35 1.29 1.24; O 72: -0.03 3.04 0.20; O 109: 2.37 1.64 1.01; O 119: 2.24 -1.70 1.21; Zn 30: 2.66 -1.60 -0.70; O 83: 1.41 -2.16 -2.07; Zn 56: 2.93 -0.01 1.84; Zn 19: -1.99 2.85 0.19; In 13: 0.16 2.90 -2.01; Zn 54: -1.53 1.20 3.03; Zn 24: 3.03 1.84 -0.81; O 82: -3.56 0.24 -0.83; Zn 25: 0.23 -3.52 -1.31; O 141: -1.98 2.62 -1.86; O 97: 3.64 -0.03 -1.30; Zn 21: -2.36 -2.25 -2.26; In 8: -2.77 0.76 -2.77", "about_this_form": ["This form came from a search for H on metal, which usually isn't the lowest at this charge: in r²SCAN a hydroxyl beside a metal–metal bond is often lower.", "The film doesn't go back once this defect is undone, so its changes include a lasting rearrangement."], "nuclei": [{"nucleus": "²H of atom 153", "is": "an H on metal", "neighbours_(and_how_many_O_each_metal_has)": "Zn at 1.64 Å (3 O), Zn at 1.68 Å (3 O); nearest O at 2.48 and 2.58 Å", "C_Q_MHz": {"r²SCAN": 0.053, "LAK": 0.055, "HSE06": 0.055}, "η": {"r²SCAN": 0.68, "LAK": 0.68, "HSE06": 0.7}}, {"nucleus": "¹⁷O of atom 146", "is": "the most changed O within 4 Å", "neighbours_(and_how_many_O_each_metal_has)": "Zn at 1.96 Å (4 O), Zn at 2.02 Å (3 O), Zn at 2.09 Å (4 O), In at 2.23 Å (6 O)", "from_the_defect_Å": 2.58, "in_the_perfect_film": "Zn at 1.93 Å (4 O), Zn at 1.96 Å (4 O), In at 2.17 Å (6 O), Zn at 2.19 Å (4 O)", "moved_from_there_Å": 1.23, "in_the_perfect_film_in_r²SCAN": {"C_Q_MHz": 2.93, "η": 0.57}, "C_Q_MHz": {"r²SCAN": 2.58, "LAK": 2.4, "HSE06": 2.72}, "η": {"r²SCAN": 0.54, "LAK": 0.57, "HSE06": 0.53}}, {"nucleus": "⁶⁷Zn of atom 23", "is": "the nearest metal to an H on metal", "neighbours": "O at 1.92, 2.02 and 2.03 Å; H at 1.64 Å; nearest metal Zn at 2.74 Å", "from_the_defect_Å": 1.64, "in_the_perfect_film": "O at 1.88, 1.93, 1.99 and 2.19 Å; nearest metal Zn at 2.72 Å", "moved_from_there_Å": 0.39, "in_the_perfect_film_in_r²SCAN": {"C_Q_MHz": 30.8, "η": 0.52}, "C_Q_MHz": {"r²SCAN": 22.8, "LAK": 23.2, "HSE06": 23.2}, "η": {"r²SCAN": 0.61, "LAK": 0.62, "HSE06": 0.65}}], "other_atoms_within_4_Å": {"columns": "the atom (and its neighbours), its distance from the defect in Å, C_Q in MHz in the perfect film in r²SCAN, the same here in r²SCAN, LAK and HSE06, and η here in r²SCAN", "rows": ["Zn 67 (3 O and 1 H, was 4 O) 1.68 48.3 50.5 51.7 51.2 0.03", "O 127 (InZn3) 2.48 0.73 -1.37 -1.37 -1.44 0.89", "Zn 27 (4 O) 2.67 7.4 -7.9 -8.1 -8.2 0.71", "O 150 (InZn2) 2.73 4.07 -3.33 -3.13 -3.52 0.77", "O 138 (In2Zn2) 2.83 3.79 4.25 4.05 4.40 0.77", "In 7 (6 O) 2.93 -205 -259 -257 -274 0.17", "O 118 (InZn3) 2.95 2.15 1.64 1.63 1.74 0.94", "O 72 (InZn3) 3.04 -2.43 -2.76 -2.60 -2.92 0.55", "O 109 (Zn4) 3.06 1.64 1.27 1.26 1.27 0.90", "O 119 (In2Zn2) 3.06 1.08 1.33 1.27 1.40 0.34", "Zn 30 (4 O) 3.19 15.1 17.1 17.4 17.3 0.28", "O 83 (Zn4) 3.31 -1.99 -1.53 -1.51 -1.55 0.26", "Zn 56 (4 O) 3.46 15.2 16.4 16.7 16.7 0.80", "Zn 19 (4 O) 3.48 23.6 22.0 22.3 22.5 0.58", "In 13 (5 O) 3.53 -118 -117 -115 -124 0.49", "Zn 54 (4 O) 3.60 28.7 -21.8 -22.0 -22.8 0.43", "Zn 24 (5 O) 3.64 25.4 28.7 29.3 28.9 0.54", "O 82 (In2Zn2) 3.67 1.12 1.55 1.44 1.70 0.22", "Zn 25 (4 O) 3.76 -10.2 7.5 7.5 7.6 0.61", "O 141 (In3Zn) 3.78 2.26 2.23 2.13 2.36 0.78", "O 97 (InZn3) 3.87 2.87 2.91 2.73 3.03 0.05", "Zn 21 (4 O) 3.97 12.1 15.0 15.2 15.2 0.69", "In 8 (6 O) 3.99 -128 -202 -201 -213 0.76"]}, "run_times": ["r²SCAN ground state, with core levels and field gradients, in VASP, 2 runs (153 to 154 atoms): 536 to 652 s each on 16 vCPUs (AMD EPYC, Intel Xeon).", "LAK ground state, with core levels and field gradients, in VASP (154 atoms): 702 s on 16 vCPUs (AMD EPYC).", "HSE06 ground state, with core levels and field gradients, in VASP (154 atoms): 2,682 s on 16 vCPUs (AMD EPYC)."]}